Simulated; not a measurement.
{"property": "adsorption energy", "adsorbate": "O", "adsorbate_name": "oxygen atom", "adsorbate_formula": "O", "surface": "bare monoclinic ZrO₂(001)", "series": ["Adsorption of single atoms on bare monoclinic ZrO₂(001), changing the element", "Adsorption of OHx on bare monoclinic ZrO₂(001), changing the number of H", "Adsorption of O on monoclinic ZrO₂(001), changing how the surface is ended"], "definition": "The energy of the slab with one adsorbate, less those of the relaxed clean slab and the free adsorbate, so that a negative one means binding. It has no zero-point, thermal or spin–orbit term.", "method": "Plane-wave PAW DFT, with a dipole correction and Gaussian smearing of 0.01 eV, extrapolated to none. r²SCAN+rVV10 relaxed the slabs at a cutoff of 570 eV with the Γ point. rev-vdW-DF2, RPBE-D3, HSE06-D3 and ωB97M-V are self-consistent single points on those structures, at 510 eV (570 for ωB97M-V). D3 is the dftd3 library's, with zero damping for RPBE and Becke–Johnson damping for HSE06. The free adsorbate is in a box, at Γ. The DFT code's cutoffs are the middle of a smooth edge, and its single points have its search for lower electronic states. The slab's runs have no spin, and that with the adsorbate was tested for a magnetic state.", "slab": "The slab was cut from the bulk crystal, with 4 trilayers, of which the lowest is held. Its back is bare and relaxed. Its cell has 64 O and 32 Zr, and one adsorbate on one side, which is 0.93 per nm².", "search": "The learned potential PET-MAD with D3 proposed poses from 64 starts and 8 further moves. DFT took a few steps in 16 trials, starting with 0 or 2 unpaired electrons, and went on to relax 4. The search didn't look for reactions with the surface or for sites beneath it, which may lie lower. Starts were put in contact, so a barrier may lie between the gas and a structure here.", "known_errors": "Against 25 measured energies of small molecules on bare MgO, TiO₂ and ZnO, r²SCAN+rVV10 passed our check. It missed them by 0.12 eV on average (20% of their mean), always binding too strongly, and changes between like cases by 0.08 eV (23%). The other methods' errors in the energies were 9% in rev-vdW-DF2, 17% in RPBE-D3, 24% in HSE06-D3 and 19% in ωB97M-V. None of those adsorbates was a radical or a reactive fragment, so this case counts as unchecked. In 76 adsorptions of molecules on silicon and, less often, its oxide and nitride, mostly weak ones, the mean differences from our values corrected to CCSD(T) were 8% (0.05 eV) for r²SCAN+rVV10, 10% for rev-vdW-DF2, 12% for ωB97M-V, 15% for RPBE-D3 and 17% for HSE06-D3. In 70 random cases, two searches that were at least as thorough as this one differed by over 0.05 eV in five (by up to 1.2 eV, or about 50%), and in a sixth only one of them found a minimum with the molecule whole. So a lower structure is missed in a few per cent or more. In 25 cases, 1.3 to 2 times the area moved the energy by 0.02 eV on average (1%), and 0.19 at most. In 27 cases on nine crystalline faces, a slab half as thick again moved it by 0.01 eV on average (1%) and 0.08 at most, but on rutile TiO₂(110) the thickness moved it by up to 0.3 eV (12%).", "notes": ["The energies here count from a higher, metastable form."], "adsorption_energy_eV": {"r²SCAN+rVV10": -3.0, "rev-vdW-DF2": -3.25, "RPBE-D3": -2.74, "HSE06-D3": -2.85, "ωB97M-V": -2.91}, "the_same_from_half_of_O2_eV": {"r²SCAN+rVV10": -0.17, "rev-vdW-DF2": -0.17, "RPBE-D3": 0.16, "HSE06-D3": -0.13, "ωB97M-V": -0.24}, "in_r²SCAN+rVV10": {"geometry": {"about": "A bond here is a distance within 0.4 Å of the sum of two covalent radii, or 0.3 Å with H.", "binding": "It is bonded to 1 O and 2 Zr of the surface.", "bonds_to_the_surface": {"adsorbate O to surface Zr (which had bonds to 6 O)": {"ang": [2.1], "bond_index_ICOBI": [0.56]}, "adsorbate O to surface Zr (which had bonds to 5 O)": {"ang": [2.33], "bond_index_ICOBI": [0.32]}, "adsorbate O to surface O (which had bonds to 2 Zr)": {"ang": [1.48], "bond_index_ICOBI": [0.95]}}, "height_of_its_lowest_O_over_the_outermost_O_ang": 0.2, "largest_move_in_the_slab_but_for_H_ang": {"Zr": 0.3}, "shortest_distance_to_its_periodic_images_ang": 10.26}, "parts_of_the_energy_eV": {"straining_the_slab": 1.12, "joining_the_two_in_those_shapes": -4.12}, "rVV10's_term_within_the_whole_eV": -0.11, "bader_charges_e": {"net_on_the_adsorbate's_atoms": -0.69, "at_its_closest_bonds_before_and_after": {"surface Zr (which had bonds to 6 O)": [2.63, 2.65], "surface Zr (which had bonds to 5 O)": [2.61, 2.66], "surface O (which had bonds to 2 Zr)": [-1.3, -0.72]}}, "shift_of_the_vacuum_level_on_adsorption_eV": 0.11, "moments_muB": {"free_adsorbate": 2.0, "clean_slab": 0.0, "slab_with_the_adsorbate": 0.0, "of_which_on_the_adsorbate_by_hirshfeld": 0.0}, "vibrations": {"about": "Harmonic and unscaled. The slab is fixed but for atoms bonded to the adsorbate (unless 6.5 or more times as heavy as their partner), so some modes are partly the slab's. The zero-point change is with all of it fixed. The adsorbed list has only modes with over 12% of their kinetic energy on the adsorbate. Modes against the surface are rough, and those under 100 cm⁻¹ aren't listed.", "adsorbed_per_cm": [885], "change_of_zero_point_energy_on_adsorption_eV": 0.08}, "other_relaxed_structures": [{"binding": "It is bonded to 1 O and 2 Zr of the surface.", "closest_bonds": ["adsorbate O to surface Zr (which had bonds to 5 O), 2.18 Å", "adsorbate O to surface Zr (which had bonds to 6 O), 2.27 Å"], "energy_from_the_same_zero_eV": -2.86}], "structure": {"about": "In Å, from the slab's nearest atom, with z along the outward normal.", "cell_ang": [[10.255, 0.0, 0.0], [0.0, 10.464, 0.0], [0.0, 0.0, 27.0]], "adsorbate": ["O 1.44 0.13 0.31"], "nearest_atoms_of_the_slab": ["O 0.00 0.00 0.00", "Zr 1.32 -1.54 -0.95", "Zr 3.25 1.27 -0.61", "O 2.76 -0.32 -1.97", "O 2.24 2.83 0.22", "O 2.33 -2.90 0.19", "O 0.30 -0.55 -2.72", "O 4.85 0.00 -0.05", "O 2.29 2.24 -2.36", "Zr -1.70 1.36 -0.68", "O -0.40 2.62 -1.42", "O -0.39 -2.62 -1.39"]}}, "orbital_levels_from_the_vacuum_eV": {"about": "A thin slab's edges differ from a thick crystal's, and may be those of either face. An empty level within 1.2 eV of the vacuum is left out.", "r²SCAN+rVV10": {"clean_slab_over_the_whole_zone": {"highest_filled": -7.34, "lowest_empty": -3.36}, "free_adsorbate": {"highest_filled": -7.89, "lowest_empty": -5.43}, "with_the_adsorbate_on_the_mesh": {"highest_filled": -7.02, "lowest_empty": -3.46, "shares_of_those_on_the_adsorbate": [0.38, 0.0]}}, "HSE06": {"clean_slab_over_the_whole_zone": {"highest_filled": -8.05, "lowest_empty": -2.99}, "free_adsorbate": {"highest_filled": -9.06, "lowest_empty": -4.72}, "with_the_adsorbate_on_the_mesh": {"highest_filled": -7.88, "lowest_empty": -3.1, "shares_of_those_on_the_adsorbate": [0.37, 0.0]}}}, "runs_below": "They are those on the slab with its adsorbate, and any that ran out of memory. The references' had like inputs, and are left out with their warnings. The first steps were stopped after six on purpose, which the DFT code can call a failure.", "run_times": ["search for poses with the learned potential PET-MAD-S 1.6.0 and D3 (97 atoms): 398 s on 16 vCPUs (Intel Xeon).", "r²SCAN+rVV10 first steps from several poses in the DFT code, 4 runs (97 atoms): 324 to 527 s each on 8 vCPUs (AMD EPYC).", "r²SCAN+rVV10 relaxation, 3 runs (97 atoms): 47 to 107 s each on 8 vCPUs (AMD EPYC).", "r²SCAN+rVV10 forces at displaced structures, for vibrations, in the DFT code (97 atoms): 1,171 s on 8 vCPUs (Intel Xeon).", "r²SCAN+rVV10 single point, 2 runs (97 atoms): 174 to 207 s each on 8 vCPUs (AMD EPYC).", "rev-vdW-DF2 and RPBE single points (97 atoms): 102 s on 8 vCPUs (Intel Xeon).", "HSE06 single point (97 atoms): 11 s on one H200.", "ωB97M-V single point (97 atoms): 28 s on one H200."]}